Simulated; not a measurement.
{"formula": "Al10Ge2O19", "space_group": "Cmc2_1", "property": "electronic permittivity and Born charges", "method": {"name": "HSE06 perturbation theory, with the ions held, on the structure from r²SCAN", "program": "dft", "known_error": "In our tests of HSE06 on 19 crystals without moments, the electronic permittivity was typically 2% from the measured one, and at worst 35% too low."}, "notes": ["The indices and the reflectance, at normal incidence, hold well below the gap and above the vibrations, and the polarisability is by Clausius and Mossotti's relation. A single permittivity is a mean over directions, and the single index and the reflectance follow from the mean electronic permittivity. The principal indices are listed lowest first, and the birefringence is their spread.", "Tensors have x along a and y in the plane of a and b, and a Born tensor is that of the atom at its site's listed position, with a row for each direction of the field. An element's sites are numbered in the structure's order.", "The structure's stability wasn't tested in HSE06.", "The remaining notes are on the crystal's structure and ground state.", "The gap in r²SCAN is typically 20 to 30% too narrow, by our tests."], "structure": {"cell": {"a": 5.866, "b": 30.504, "c": 7.754}, "sites": [["Al", "4a", 0, 0.0236, 0], ["Al", "4a", 0, 0.0986, 0.3449], ["Al", "4a", 0, 0.2767, 0.0299], ["Al", "4a", 0, 0.3557, 0.3635], ["Al", "4a", 0, 0.4016, 0.8438], ["Al", "4a", 0, 0.4716, 0.5138], ["Al", "8b", 0.2431, 0.4411, 0.1712], ["Al", "8b", 0.2472, 0.3147, 0.6992], ["Ge", "4a", 0, 0.118, 0.9658], ["Ge", "4a", 0, 0.2552, 0.3871], ["O", "4a", 0, 0.0257, 0.6053], ["O", "4a", 0, 0.0758, 0.1267], ["O", "4a", 0, 0.0982, 0.7579], ["O", "4a", 0, 0.1535, 0.2719], ["O", "4a", 0, 0.2254, 0.139], ["O", "4a", 0, 0.282, 0.5899], ["O", "4a", 0, 0.3033, 0.2409], ["O", "4a", 0, 0.3428, 0.8011], ["O", "4a", 0, 0.4022, 0.2446], ["O", "4a", 0, 0.4275, 0.6506], ["O", "4a", 0, 0.4753, 0.0988], ["O", "8b", 0.2447, 0.1524, 0.9885], ["O", "8b", 0.2468, 0.0893, 0.4586], ["O", "8b", 0.2463, 0.2764, 0.8996], ["O", "8b", 0.249, 0.468, 0.3876]], "relaxed_in": "r²SCAN", "starting_structure": "a calculated one from the Materials Project"}, "values": {"electronic_permittivity": 2.74, "refractive_index": 1.66, "principal_refractive_indices": [1.655, 1.656, 1.657], "birefringence": 0.002, "reflectance_below_the_gap": 0.061, "electronic_polarisability_Å3_per_formula_unit": 30.4, "electronic_permittivity_tensor": [[2.75, 0, 0], [0, 2.74, 0], [0, 0, 2.74]], "born_charges_e": [{"site": "Al1", "mean": 2.65, "tensor": [[2.71, 0, 0], [0, 3.0, -0.11], [0, -0.25, 2.24]]}, {"site": "Al2", "mean": 2.71, "tensor": [[2.74, 0, 0], [0, 2.37, -0.38], [0, -0.28, 3.01]]}, {"site": "Al3", "mean": 2.88, "tensor": [[2.83, 0, 0], [0, 2.47, -0.26], [0, -0.39, 3.34]]}, {"site": "Al4", "mean": 2.82, "tensor": [[2.87, 0, 0], [0, 3.09, 0.2], [0, 0.02, 2.5]]}, {"site": "Al5", "mean": 2.68, "tensor": [[2.64, 0, 0], [0, 2.68, 0.13], [0, 0.2, 2.72]]}, {"site": "Al6", "mean": 2.64, "tensor": [[2.66, 0, 0], [0, 2.83, 0.11], [0, 0.04, 2.42]]}, {"site": "Al7", "mean": 3.04, "tensor": [[3.19, 0.02, 0.05], [0.05, 2.71, -0.03], [0.15, -0.09, 3.21]]}, {"site": "Al8", "mean": 2.93, "tensor": [[3.15, -0.03, 0.05], [0.05, 2.97, -0.37], [0.26, -0.1, 2.66]]}, {"site": "Ge1", "mean": 3.27, "tensor": [[3.4, 0, 0], [0, 3.27, 0.46], [0, 0.25, 3.14]]}, {"site": "Ge2", "mean": 3.42, "tensor": [[3.21, 0, 0], [0, 3.44, 0.66], [0, 0.51, 3.62]]}, {"site": "O1", "mean": -1.89, "tensor": [[-1.96, 0, 0], [0, -2.1, -0.4], [0, -0.44, -1.62]]}, {"site": "O2", "mean": -1.81, "tensor": [[-1.28, 0, 0], [0, -2.02, -0.12], [0, -0.14, -2.13]]}, {"site": "O3", "mean": -1.75, "tensor": [[-1.81, 0, 0], [0, -1.59, -0.45], [0, -0.5, -1.85]]}, {"site": "O4", "mean": -1.83, "tensor": [[-1.88, 0, 0], [0, -2.11, 0.16], [0, 0.11, -1.51]]}, {"site": "O5", "mean": -1.89, "tensor": [[-1.75, 0, 0], [0, -2.05, -0.04], [0, 0.04, -1.85]]}, {"site": "O6", "mean": -1.88, "tensor": [[-1.89, 0, 0], [0, -1.75, -0.47], [0, -0.59, -2.0]]}, {"site": "O7", "mean": -1.85, "tensor": [[-1.03, 0, 0], [0, -2.33, -0.22], [0, -0.26, -2.18]]}, {"site": "O8", "mean": -1.95, "tensor": [[-1.95, 0, 0], [0, -2.3, -0.05], [0, -0.26, -1.6]]}, {"site": "O9", "mean": -1.86, "tensor": [[-1.92, 0, 0], [0, -1.98, 0.31], [0, 0.4, -1.69]]}, {"site": "O10", "mean": -1.8, "tensor": [[-1.49, 0, 0], [0, -1.9, 0.46], [0, 0.47, -2.01]]}, {"site": "O11", "mean": -1.88, "tensor": [[-1.92, 0, 0], [0, -2.18, 0.38], [0, 0.35, -1.54]]}, {"site": "O12", "mean": -1.83, "tensor": [[-2.2, -0.38, 0.2], [-0.44, -1.69, -0.38], [0.23, -0.29, -1.61]]}, {"site": "O13", "mean": -1.84, "tensor": [[-2.01, -0.02, 0.02], [-0.02, -1.39, 0.43], [0, 0.45, -2.11]]}, {"site": "O14", "mean": -1.84, "tensor": [[-2.19, 0.43, 0.41], [0.42, -1.54, 0.39], [0.36, 0.38, -1.78]]}, {"site": "O15", "mean": -1.79, "tensor": [[-2.03, 0.01, 0.04], [0.03, -1.48, -0.21], [0.01, -0.26, -1.88]]}]}, "ground_state": {"method": "r²SCAN", "program": "dft", "energy_above_hull_meV_per_atom": 67, "magnetic_order": "none"}, "run_times": {"this_property": ["HSE06 single point (62 atoms, 6 k-points): 65 s on 16 vCPUs (Intel Xeon).", "HSE06 DFPT permittivity and Born charges with their ground state (62 atoms, 6 k-points, further k-points of its own for the field's response): 4.8 min on 32 vCPUs (Intel Xeon).", "Together these used 2.8 vCPU-hours."]}}